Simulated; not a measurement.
{"material": "amorphous Zr₁O₁.₄₅N₀.₃₆ on Ge", "family": "amorphous insulators on silicon, germanium and other cubic channels", "design": {"channel": "Ge", "host": "Zr", "guest": null, "share": 0.3, "nitrogen": 0.2}, "what": "one periodic stack of amorphous Zr₁O₁.₄₅N₀.₃₆ and Ge(001), with two interfaces", "formula": "Zr45Ge88N20O76", "method": "A stack is periodic, with two abrupt interfaces on Ge(001), and has no native oxide, interlayer, hydrogen or fixed charge. The insulator has just enough extra anions to take the electrons of the faces' cut bonds. The insulator was melted and quenched between the faces by the learned potential PET-MAD, with every mass set to 25 u, under restraints that keep the channel whole, its back bonds free of anions, the anions apart and the film unpolarised. Then r²SCAN relaxed it for up to about eight steps at one k-point, with the channel's inner planes held, and lined up the two sides by the potentials at their atoms. The insulator's edges are medians over 6 cells of the glass alone, which PET-MAD quenched and r²SCAN relaxed. They are from PBE0 with 1/ε∞ of exact exchange, in one snapshot of PET-MAD's zero-point and 300 K vibrations. The channel's edges are HSE06's at r²SCAN's lattice, with the valence edge raised as spin–orbit coupling raises r²SCAN's. The code is our DFT code, but for the channel's lattice and spin–orbit shift and the glass's ε∞, which are VASP's.", "check_against_measurements": {"summary": "This method failed its check, against internal photoemission from one group on 12 channels and photoemission from seven groups on silicon. Between channels, a change in the insulator's conduction edge over the channel's valence edge was 0.68 eV off (root mean square), where 0.5 was allowed and predicting no change gives 0.70. A change of insulator was 0.69 eV off for electrons, against 0.64, and 0.87 for holes, against 0.92. Without silica, both were about twice as far off as predicting no change. Against internal photoemission, the conduction edges of insulators other than silica lay 0.5 eV too low on silicon, on average, and 0.5 eV too high on germanium. Barriers for holes were 0.7 eV too high on average, and Al₂O₃'s and HfO₂'s on silicon 0.9 to 2.3 eV too high. Nine of the alloy channels weren't compared, SiGe among them. The channel's gap, which the barrier for electrons subtracts, is unchecked, as are the density, the permittivity and the bonds.", "properties": {}}, "caveats": ["The potential feels no long-range field, and it sets where the ions near the interface end up, and so the interface's dipole. Melting eight pairs again in r²SCAN moved their mean barriers by up to 0.7 eV, and the standard errors leave that out.", "A stack has a gap if r²SCAN gives it over 0.3 eV at its one k-point. The others are averaged in, and the mean is unsound if they are the majority.", "By our own rule, a cell is partly crystallised if its cations' strongest Bragg peak is over half a perfect crystal's. Glassy ones have 0.15 to 0.4 of it, and some lie between.", "The hybrid's gaps of these glasses can miss those of real films by about 2 eV either way. Silica's is 9.9 eV against a measured 8.9 (Afanas'ev and Stesmans, 2000)."], "this_stack": {"electron_barrier_ev": 1.244, "hole_barrier_ev": 2.276, "r2scan_gap_at_one_k_point_ev": 0.64}, "mean_of_all_stacks": {"electron_barrier_ev": 1.757, "hole_barrier_ev": 1.764, "percent_with_a_gap": 70.0}, "partly_crystallised": false, "strongest_bragg_peak_of_the_cations": 0.221, "mean_atom_of_the_channel_faces": {"bonds_to_insulator_anions": 2.0, "bonds_to_insulator_cations": 0.062, "bonds_along_the_face": 0.0, "share_with_under_four_bonds": 0.0}, "largest_force_left_ev_angstrom": 0.107, "quench_ps": 13.8, "structure_from_learned_potential": {"lattice_angstrom": [[11.361, 0.0, 0.0], [0.0, 11.361, 0.0], [0.0, 0.0, 31.601]], "sites_fractional": [["Ge", 0.0408, 0.0309, 0.4573], ["Ge", 0.2241, 0.249, 0.4452], ["Ge", 0.9544, 0.446, 0.4482], ["Ge", 0.2493, 0.7387, 0.4472], ["Ge", 0.4596, 0.937, 0.4625], ["Ge", 0.7562, 0.2449, 0.4502], ["Ge", 0.5505, 0.529, 0.4428], ["Ge", 0.7318, 0.7642, 0.4607], ["Ge", 0.1048, 0.3652, 0.3983], ["Ge", 0.3803, 0.1199, 0.414], ["Ge", 0.1191, 0.8749, 0.4073], ["Ge", 0.3787, 0.6155, 0.4032], ["Ge", 0.639, 0.3715, 0.4007], ["Ge", 0.877, 0.1081, 0.4085], ["Ge", 0.6121, 0.8724, 0.4079], ["Ge", 0.8697, 0.6315, 0.4133], ["Ge", 0.985, 0.236, 0.3575], ["Ge", 0.2536, 0.9999, 0.3633], ["Ge", 0.9958, 0.7474, 0.3627], ["Ge", 0.2444, 0.4944, 0.3598], ["Ge", 0.4981, 0.2458, 0.3623], ["Ge", 0.7443, 0.9943, 0.3622], ["Ge", 0.4974, 0.7473, 0.3594], ["Ge", 0.7585, 0.5076, 0.36], ["Ge", 0.125, 0.125, 0.3146], ["Ge", 0.375, 0.375, 0.3146], ["Ge", 0.125, 0.625, 0.3146], ["Ge", 0.375, 0.875, 0.3146], ["Ge", 0.625, 0.125, 0.3146], ["Ge", 0.875, 0.375, 0.3146], ["Ge", 0.625, 0.625, 0.3146], ["Ge", 0.875, 0.875, 0.3146], ["Ge", 0.0, 0.0, 0.2696], ["Ge", 0.25, 0.25, 0.2696], ["Ge", 0.0, 0.5, 0.2696], ["Ge", 0.25, 0.75, 0.2696], ["Ge", 0.5, 0.0, 0.2696], ["Ge", 0.75, 0.25, 0.2696], ["Ge", 0.5, 0.5, 0.2696], ["Ge", 0.75, 0.75, 0.2696], ["Ge", 0.125, 0.375, 0.2247], ["Ge", 0.375, 0.125, 0.2247], ["Ge", 0.125, 0.875, 0.2247], ["Ge", 0.375, 0.625, 0.2247], ["Ge", 0.625, 0.375, 0.2247], ["Ge", 0.875, 0.125, 0.2247], ["Ge", 0.625, 0.875, 0.2247], ["Ge", 0.875, 0.625, 0.2247], ["Ge", 0.0, 0.25, 0.1798], ["Ge", 0.25, 0.0, 0.1798], ["Ge", 0.0, 0.75, 0.1798], ["Ge", 0.25, 0.5, 0.1798], ["Ge", 0.5, 0.25, 0.1798], ["Ge", 0.75, 0.0, 0.1798], ["Ge", 0.5, 0.75, 0.1798], ["Ge", 0.75, 0.5, 0.1798], ["Ge", 0.125, 0.125, 0.1348], ["Ge", 0.375, 0.375, 0.1348], ["Ge", 0.125, 0.625, 0.1348], ["Ge", 0.375, 0.875, 0.1348], ["Ge", 0.625, 0.125, 0.1348], ["Ge", 0.875, 0.375, 0.1348], ["Ge", 0.625, 0.625, 0.1348], ["Ge", 0.875, 0.875, 0.1348], ["Ge", 0.9974, 0.0076, 0.0893], ["Ge", 0.2543, 0.2514, 0.0899], ["Ge", 0.0068, 0.4954, 0.0873], ["Ge", 0.2539, 0.7475, 0.0901], ["Ge", 0.4997, 0.0036, 0.0885], ["Ge", 0.7496, 0.2539, 0.0865], ["Ge", 0.5078, 0.493, 0.0884], ["Ge", 0.7567, 0.7471, 0.0932], ["Ge", 0.1373, 0.3712, 0.0411], ["Ge", 0.3864, 0.1419, 0.0427], ["Ge", 0.1357, 0.8847, 0.0495], ["Ge", 0.3864, 0.6257, 0.0466], ["Ge", 0.6343, 0.378, 0.0365], ["Ge", 0.876, 0.1346, 0.0403], ["Ge", 0.6366, 0.8746, 0.0511], ["Ge", 0.8826, 0.6322, 0.0468], ["Ge", 0.0354, 0.2263, 0.9936], ["Ge", 0.2463, 0.022, 0.003], ["Ge", 0.986, 0.7894, 0.0069], ["Ge", 0.2927, 0.4821, 0.0002], ["Ge", 0.4911, 0.2741, 0.9861], ["Ge", 0.7607, 0.9814, 0.0017], ["Ge", 0.534, 0.736, 0.0067], ["Ge", 0.7453, 0.5388, 0.9984], ["Zr", 0.3193, 0.6604, 0.7641], ["N", 0.507, 0.4382, 0.4893], ["O", 0.3708, 0.0417, 0.8752], ["O", 0.9347, 0.3991, 0.8515], ["O", 0.6, 0.0737, 0.8772], ["O", 0.1162, 0.403, 0.7933], ["O", 0.2046, 0.5458, 0.719], ["O", 0.5323, 0.2197, 0.9327], ["Zr", 0.2246, 0.9025, 0.8381], ["O", 0.5341, 0.8363, 0.8829], ["Zr", 0.8375, 0.3316, 0.8014], ["O", 0.4738, 0.3893, 0.8547], ["O", 0.5835, 0.3758, 0.5687], ["O", 0.8412, 0.5376, 0.955], ["O", 0.8292, 0.9985, 0.8299], ["Zr", 0.3474, 0.4306, 0.9015], ["O", 0.4476, 0.315, 0.6875], ["N", 0.9015, 0.0947, 0.6632], ["N", 0.711, 0.6751, 0.725], ["O", 0.2237, 0.5033, 0.5633], ["O", 0.0268, 0.316, 0.9469], ["O", 0.9049, 0.4565, 0.7589], ["Zr", 0.2326, 0.3364, 0.5913], ["Zr", 0.6762, 0.8628, 0.7326], ["O", 0.264, 0.0517, 0.7967], ["Zr", 0.8756, 0.0852, 0.7312], ["O", 0.4419, 0.6253, 0.5423], ["O", 0.9595, 0.7202, 0.54], ["O", 0.3742, 0.84, 0.8027], ["N", 0.5751, 0.1335, 0.6454], ["Zr", 0.0773, 0.5305, 0.8323], ["O", 0.6979, 0.0487, 0.7084], ["Zr", 0.6576, 0.0154, 0.5334], ["N", 0.8872, 0.8969, 0.9819], ["O", 0.2398, 0.8121, 0.7286], ["O", 0.3929, 0.4882, 0.7567], ["O", 0.9543, 0.6926, 0.7333], ["N", 0.8655, 0.3341, 0.4778], ["O", 0.6856, 0.3283, 0.6706], ["O", 0.8548, 0.9071, 0.7476], ["Zr", 0.5106, 0.7821, 0.565], ["O", 0.2339, 0.5231, 0.8702], ["O", 0.769, 0.8723, 0.5047], ["O", 0.26, 0.5601, 0.9511], ["O", 0.0258, 0.4798, 0.4982], ["O", 0.1827, 0.6547, 0.7989], ["O", 0.2553, 0.4007, 0.6504], ["O", 0.4045, 0.8407, 0.6163], ["Zr", 0.7173, 0.0203, 0.6394], ["N", 0.2007, 0.2662, 0.7276], ["Zr", 0.5375, 0.4652, 0.7962], ["Zr", 0.8206, 0.612, 0.7749], ["O", 0.6619, 0.0257, 0.9583], ["N", 0.0738, 0.2642, 0.5703], ["O", 0.2157, 0.6449, 0.4932], ["Zr", 0.9131, 0.419, 0.9166], ["O", 0.5921, 0.9445, 0.5935], ["O", 0.4887, 0.6353, 0.8045], ["Zr", 0.2348, 0.1095, 0.9167], ["O", 0.7363, 0.7543, 0.8124], ["Zr", 0.9174, 0.8942, 0.5551], ["Zr", 0.431, 0.0069, 0.7712], ["Zr", 0.604, 0.217, 0.7161], ["N", 0.6397, 0.6357, 0.4755], ["O", 0.3014, 0.0096, 0.6628], ["Zr", 0.4655, 0.1941, 0.8655], ["Zr", 0.5167, 0.2803, 0.5221], ["Zr", 0.0878, 0.4175, 0.7296], ["O", 0.8801, 0.0868, 0.9209], ["O", 0.6074, 0.4026, 0.7416], ["O", 0.0285, 0.8397, 0.6757], ["O", 0.795, 0.0181, 0.5765], ["O", 0.1287, 0.0065, 0.8833], ["Zr", 0.8607, 0.7361, 0.6761], ["Zr", 0.832, 0.6275, 0.5881], ["Zr", 0.3052, 0.1953, 0.681], ["Zr", 0.616, 0.5469, 0.5346], ["O", 0.2648, 0.3857, 0.4691], ["O", 0.4891, 0.8897, 0.7177], ["Zr", 0.0685, 0.01, 0.6573], ["N", 0.522, 0.9086, 0.515], ["N", 0.3375, 0.012, 0.9552], ["Zr", 0.1251, 0.0935, 0.5453], ["Zr", 0.9658, 0.2543, 0.634], ["N", 0.7405, 0.1984, 0.7649], ["Zr", 0.5578, 0.7924, 0.8258], ["O", 0.9474, 0.6566, 0.8185], ["O", 0.9868, 0.3649, 0.6797], ["O", 0.7245, 0.86, 0.6692], ["N", 0.6591, 0.6884, 0.5721], ["N", 0.1195, 0.0976, 0.972], ["O", 0.0261, 0.5647, 0.898], ["Zr", 0.0639, 0.8366, 0.7394], ["Zr", 0.0826, 0.5982, 0.5374], ["O", 0.2855, 0.0518, 0.5649], ["Zr", 0.3651, 0.8356, 0.6794], ["O", 0.9852, 0.5094, 0.5807], ["O", 0.4863, 0.8252, 0.9656], ["O", 0.6283, 0.6323, 0.9812], ["O", 0.9467, 0.8331, 0.888], ["Zr", 0.1531, 0.6672, 0.9184], ["N", 0.5947, 0.9409, 0.7894], ["N", 0.0662, 0.0274, 0.7278], ["N", 0.3858, 0.3849, 0.9675], ["O", 0.0794, 0.7794, 0.9598], ["O", 0.7736, 0.3215, 0.9342], ["O", 0.5259, 0.1332, 0.5577], ["Zr", 0.9869, 0.9573, 0.9294], ["Zr", 0.133, 0.1514, 0.7679], ["Zr", 0.546, 0.3048, 0.6283], ["O", 0.5027, 0.1614, 0.8053], ["O", 0.7419, 0.2371, 0.8516], ["O", 0.1388, 0.1761, 0.6459], ["O", 0.354, 0.3277, 0.5424], ["N", 0.0094, 0.9792, 0.5101], ["O", 0.0696, 0.8809, 0.8056], ["O", 0.0443, 0.9833, 0.5927], ["Zr", 0.6752, 0.5105, 0.6864], ["O", 0.5272, 0.4995, 0.6532], ["Zr", 0.5009, 0.9596, 0.9272], ["O", 0.4381, 0.1245, 0.7247], ["Zr", 0.8986, 0.8391, 0.8298], ["O", 0.8824, 0.7868, 0.6123], ["Zr", 0.3664, 0.484, 0.6906], ["Zr", 0.4257, 0.0409, 0.6032], ["Zr", 0.3346, 0.4967, 0.5102], ["O", 0.394, 0.6654, 0.697], ["O", 0.6622, 0.1768, 0.4926], ["O", 0.7165, 0.4843, 0.8084], ["Zr", 0.6883, 0.0911, 0.8151], ["O", 0.9656, 0.2085, 0.7752], ["N", 0.1437, 0.1456, 0.4787], ["O", 0.8381, 0.2873, 0.5916], ["O", 0.301, 0.2637, 0.8902], ["Zr", 0.726, 0.1687, 0.9144], ["O", 0.785, 0.4964, 0.5433], ["O", 0.2338, 0.7799, 0.8814], ["N", 0.8089, 0.5796, 0.6503], ["O", 0.3713, 0.2234, 0.6172], ["Zr", 0.9152, 0.3677, 0.5439], ["O", 0.3325, 0.8499, 0.4726]]}, "structure_after_r2scan": {"lattice_angstrom": [[11.361, 0.0, 0.0], [0.0, 11.361, 0.0], [0.0, 0.0, 31.601]], "sites_fractional": [["Ge", 0.0388, 0.0328, 0.4548], ["Ge", 0.2223, 0.252, 0.4434], ["Ge", 0.9561, 0.4517, 0.4461], ["Ge", 0.2499, 0.7452, 0.4447], ["Ge", 0.4607, 0.9426, 0.4583], ["Ge", 0.757, 0.2514, 0.4484], ["Ge", 0.5486, 0.5318, 0.441], ["Ge", 0.7293, 0.764, 0.4579], ["Ge", 0.1042, 0.3677, 0.397], ["Ge", 0.3798, 0.1254, 0.4135], ["Ge", 0.1169, 0.8768, 0.4059], ["Ge", 0.3779, 0.6184, 0.4029], ["Ge", 0.6369, 0.3747, 0.3997], ["Ge", 0.875, 0.1113, 0.4079], ["Ge", 0.612, 0.8728, 0.4059], ["Ge", 0.8712, 0.6352, 0.4128], ["Ge", 0.9847, 0.2369, 0.3566], ["Ge", 0.2544, 0.0011, 0.3628], ["Ge", 0.9962, 0.7482, 0.361], ["Ge", 0.2451, 0.4959, 0.3591], ["Ge", 0.4985, 0.2464, 0.3612], ["Ge", 0.745, 0.9955, 0.3609], ["Ge", 0.4977, 0.7472, 0.3582], ["Ge", 0.7596, 0.5092, 0.3594], ["Ge", 0.125, 0.125, 0.3146], ["Ge", 0.375, 0.375, 0.3146], ["Ge", 0.125, 0.625, 0.3146], ["Ge", 0.375, 0.875, 0.3146], ["Ge", 0.625, 0.125, 0.3146], ["Ge", 0.875, 0.375, 0.3146], ["Ge", 0.625, 0.625, 0.3146], ["Ge", 0.875, 0.875, 0.3146], ["Ge", 0.0, 0.0, 0.2696], ["Ge", 0.25, 0.25, 0.2696], ["Ge", 0.0, 0.5, 0.2696], ["Ge", 0.25, 0.75, 0.2696], ["Ge", 0.5, 0.0, 0.2696], ["Ge", 0.75, 0.25, 0.2696], ["Ge", 0.5, 0.5, 0.2696], ["Ge", 0.75, 0.75, 0.2696], ["Ge", 0.125, 0.375, 0.2247], ["Ge", 0.375, 0.125, 0.2247], ["Ge", 0.125, 0.875, 0.2247], ["Ge", 0.375, 0.625, 0.2247], ["Ge", 0.625, 0.375, 0.2247], ["Ge", 0.875, 0.125, 0.2247], ["Ge", 0.625, 0.875, 0.2247], ["Ge", 0.875, 0.625, 0.2247], ["Ge", 0.0, 0.25, 0.1798], ["Ge", 0.25, 0.0, 0.1798], ["Ge", 0.0, 0.75, 0.1798], ["Ge", 0.25, 0.5, 0.1798], ["Ge", 0.5, 0.25, 0.1798], ["Ge", 0.75, 0.0, 0.1798], ["Ge", 0.5, 0.75, 0.1798], ["Ge", 0.75, 0.5, 0.1798], ["Ge", 0.125, 0.125, 0.1348], ["Ge", 0.375, 0.375, 0.1348], ["Ge", 0.125, 0.625, 0.1348], ["Ge", 0.375, 0.875, 0.1348], ["Ge", 0.625, 0.125, 0.1348], ["Ge", 0.875, 0.375, 0.1348], ["Ge", 0.625, 0.625, 0.1348], ["Ge", 0.875, 0.875, 0.1348], ["Ge", 0.9967, 0.0071, 0.0888], ["Ge", 0.2532, 0.2525, 0.0896], ["Ge", 0.0048, 0.4967, 0.0878], ["Ge", 0.2515, 0.7483, 0.0902], ["Ge", 0.4973, 0.0045, 0.0891], ["Ge", 0.7488, 0.2537, 0.0867], ["Ge", 0.5055, 0.4935, 0.0882], ["Ge", 0.7543, 0.7493, 0.0932], ["Ge", 0.1321, 0.3699, 0.0407], ["Ge", 0.3797, 0.1371, 0.0417], ["Ge", 0.1301, 0.8803, 0.0478], ["Ge", 0.3806, 0.6244, 0.0462], ["Ge", 0.6293, 0.3748, 0.0362], ["Ge", 0.8717, 0.1328, 0.0395], ["Ge", 0.6301, 0.8739, 0.0508], ["Ge", 0.8785, 0.6315, 0.0469], ["Ge", 0.0302, 0.2247, 0.993], ["Ge", 0.2396, 0.0182, 0.0021], ["Ge", 0.977, 0.7884, 0.006], ["Ge", 0.288, 0.4787, 0.0004], ["Ge", 0.4834, 0.2717, 0.9859], ["Ge", 0.7538, 0.9803, 0.0019], ["Ge", 0.5297, 0.733, 0.0069], ["Ge", 0.7396, 0.5367, 0.0], ["Zr", 0.3043, 0.658, 0.7622], ["N", 0.5055, 0.4412, 0.4872], ["O", 0.3631, 0.0415, 0.8745], ["O", 0.9202, 0.3995, 0.8503], ["O", 0.5932, 0.0721, 0.8761], ["O", 0.0977, 0.4039, 0.7914], ["O", 0.1909, 0.5422, 0.7178], ["O", 0.5242, 0.2122, 0.9333], ["Zr", 0.2057, 0.893, 0.8354], ["O", 0.5213, 0.8364, 0.881], ["Zr", 0.8248, 0.3295, 0.7996], ["O", 0.4592, 0.386, 0.8541], ["O", 0.5827, 0.3757, 0.5675], ["O", 0.8352, 0.5346, 0.9566], ["O", 0.8222, 0.9967, 0.8147], ["Zr", 0.335, 0.4274, 0.9015], ["O", 0.4335, 0.3133, 0.6854], ["N", 0.888, 0.0945, 0.6612], ["N", 0.6928, 0.6746, 0.7231], ["O", 0.2203, 0.5075, 0.5607], ["O", 0.014, 0.3161, 0.947], ["O", 0.8859, 0.454, 0.7556], ["Zr", 0.2263, 0.3405, 0.5885], ["Zr", 0.6547, 0.8618, 0.728], ["O", 0.2451, 0.0475, 0.7957], ["Zr", 0.8588, 0.0806, 0.7291], ["O", 0.4392, 0.6288, 0.5406], ["O", 0.9562, 0.7261, 0.5392], ["O", 0.3598, 0.8396, 0.8017], ["N", 0.5645, 0.1349, 0.6403], ["Zr", 0.0622, 0.5294, 0.8314], ["O", 0.6834, 0.0495, 0.705], ["Zr", 0.6526, 0.0152, 0.5287], ["N", 0.8786, 0.8959, 0.9816], ["O", 0.2238, 0.8064, 0.7279], ["O", 0.3781, 0.4864, 0.7552], ["O", 0.9394, 0.688, 0.7304], ["N", 0.8674, 0.3407, 0.4756], ["O", 0.6726, 0.3283, 0.6684], ["O", 0.8385, 0.8952, 0.7357], ["Zr", 0.5065, 0.7848, 0.5631], ["O", 0.2168, 0.5158, 0.8706], ["O", 0.7662, 0.8735, 0.5007], ["O", 0.248, 0.5549, 0.9515], ["O", 0.026, 0.4903, 0.4958], ["O", 0.1719, 0.6517, 0.7989], ["O", 0.2468, 0.4034, 0.6475], ["O", 0.3979, 0.8509, 0.6149], ["Zr", 0.7074, 0.0214, 0.6364], ["N", 0.1849, 0.2635, 0.7252], ["Zr", 0.5223, 0.4625, 0.7945], ["Zr", 0.8048, 0.6098, 0.7724], ["O", 0.6576, 0.0228, 0.9578], ["N", 0.0696, 0.2681, 0.5668], ["O", 0.2184, 0.6545, 0.4915], ["Zr", 0.9008, 0.4181, 0.9162], ["O", 0.5862, 0.9475, 0.5884], ["O", 0.4749, 0.6336, 0.8021], ["Zr", 0.226, 0.1015, 0.9154], ["O", 0.7205, 0.7518, 0.8112], ["Zr", 0.9121, 0.8993, 0.5532], ["Zr", 0.4148, 0.0085, 0.7703], ["Zr", 0.5901, 0.2191, 0.7135], ["N", 0.639, 0.6359, 0.4733], ["O", 0.2671, 0.004, 0.6654], ["Zr", 0.4555, 0.1921, 0.8659], ["Zr", 0.5167, 0.285, 0.5198], ["Zr", 0.071, 0.416, 0.7277], ["O", 0.8731, 0.0866, 0.919], ["O", 0.5899, 0.4022, 0.7391], ["O", 0.0224, 0.8371, 0.6724], ["O", 0.7866, 0.0212, 0.5723], ["O", 0.1182, 0.9966, 0.8826], ["Zr", 0.8458, 0.7454, 0.6744], ["Zr", 0.8302, 0.6327, 0.586], ["Zr", 0.2905, 0.193, 0.6792], ["Zr", 0.6147, 0.5513, 0.5327], ["O", 0.2612, 0.3893, 0.4679], ["O", 0.469, 0.8895, 0.7157], ["Zr", 0.0646, 0.0082, 0.6559], ["N", 0.5191, 0.9025, 0.5106], ["N", 0.3295, 0.0041, 0.9541], ["Zr", 0.1202, 0.0967, 0.5421], ["Zr", 0.9557, 0.2514, 0.6318], ["N", 0.7223, 0.1984, 0.7628], ["Zr", 0.5422, 0.791, 0.8238], ["O", 0.932, 0.6546, 0.8161], ["O", 0.9734, 0.3645, 0.6769], ["O", 0.6989, 0.8581, 0.6643], ["N", 0.657, 0.6943, 0.5691], ["N", 0.1133, 0.0964, 0.971], ["O", 0.0089, 0.5672, 0.8965], ["Zr", 0.0483, 0.8317, 0.7365], ["Zr", 0.0827, 0.607, 0.5354], ["O", 0.2779, 0.0495, 0.5623], ["Zr", 0.3471, 0.8348, 0.677], ["O", 0.9834, 0.5172, 0.5783], ["O", 0.4845, 0.8215, 0.9649], ["O", 0.6242, 0.63, 0.9818], ["O", 0.9112, 0.8417, 0.8869], ["Zr", 0.1411, 0.6599, 0.9183], ["N", 0.5795, 0.9396, 0.7866], ["N", 0.0482, 0.024, 0.7262], ["N", 0.3817, 0.3848, 0.9671], ["O", 0.0641, 0.7772, 0.9571], ["O", 0.7598, 0.3219, 0.9319], ["O", 0.5128, 0.1288, 0.5499], ["Zr", 0.9749, 0.9539, 0.9286], ["Zr", 0.116, 0.1485, 0.7658], ["Zr", 0.5313, 0.3102, 0.6264], ["O", 0.4876, 0.1589, 0.8051], ["O", 0.737, 0.2299, 0.8499], ["O", 0.1265, 0.1782, 0.6437], ["O", 0.3545, 0.3339, 0.5418], ["N", 0.0048, 0.9827, 0.5077], ["O", 0.052, 0.8725, 0.8033], ["O", 0.0364, 0.9887, 0.5909], ["Zr", 0.666, 0.5122, 0.6837], ["O", 0.5166, 0.499, 0.6507], ["Zr", 0.4945, 0.9559, 0.9271], ["O", 0.4247, 0.1228, 0.7226], ["Zr", 0.8808, 0.8344, 0.8279], ["O", 0.8718, 0.7945, 0.6109], ["Zr", 0.3541, 0.4832, 0.6894], ["Zr", 0.4228, 0.0447, 0.598], ["Zr", 0.3329, 0.4999, 0.5083], ["O", 0.3772, 0.6639, 0.6938], ["O", 0.6621, 0.1813, 0.4899], ["O", 0.7011, 0.4812, 0.8058], ["Zr", 0.6751, 0.0892, 0.8128], ["O", 0.9504, 0.2097, 0.7721], ["N", 0.1409, 0.1475, 0.4761], ["O", 0.8356, 0.291, 0.5876], ["O", 0.2903, 0.2597, 0.8918], ["Zr", 0.7177, 0.1662, 0.9137], ["O", 0.7822, 0.5019, 0.5418], ["O", 0.2139, 0.7712, 0.8792], ["N", 0.7972, 0.5871, 0.6481], ["O", 0.3599, 0.2214, 0.6151], ["Zr", 0.9152, 0.3743, 0.5416], ["O", 0.322, 0.8732, 0.4639]]}, "definitions": "The barrier for holes is the channel's valence edge less the insulator's, and that for electrons is the insulator's conduction edge less the channel's. By our own rule, the glass's valence edge passes over one filled level for every 20 anions, which in oxides usually puts it 0.2 to 0.7 eV under the highest, and with nitrogen can put it further. Its conduction edge passes over up to as many empty levels that are spread over fewer than ten atoms.", "run_times": ["r²SCAN and HSE06 on the channel's crystal in our DFT code (8 atoms): 44 s on 16 vCPUs (Intel Xeon).", "melt, quench and vibrations of the glass with PET-MAD, 6 runs (101 atoms): 2,112 to 2,162 s each on 4 vCPUs (AMD EPYC).", "r²SCAN relaxation of the glass in our DFT code, 6 runs (101 atoms): 88 to 740 s each on 16 vCPUs (AMD EPYC).", "levels of the glass in our DFT code, once with HSE06 and twice with dielectric-dependent PBE0, 6 runs (101 atoms): 194 to 850 s each on 16 vCPUs (AMD EPYC, Intel Xeon).", "melt and quench of the insulator on the channel with PET-MAD, 10 runs (229 atoms): 577 to 1,479 s each on 16 vCPUs (AMD EPYC, Intel Xeon).", "r²SCAN relaxation of the stack in our DFT code, 10 runs (229 atoms): 229 to 652 s each on 16 vCPUs (AMD EPYC, Intel Xeon)."]}